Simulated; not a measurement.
{"formula": "Bi2Se4Cl7", "space_group": "P-1", "property": "electric field gradients and quadrupole couplings", "method": {"name": "r²SCAN+rVV10", "program": "dft", "known_error": "In our tests on 74 crystals, 83 quadrupole couplings of various elements lay typically 10% from the measured ones, and within 25% four times in five, though small ones can be far off."}, "notes": ["The gradients are for atoms at rest. Vzz is the tensor's principal value of largest size. A coupling is the size of eQVzz/h, for the isotope's tabulated quadrupole moment Q (Stone, IAEA, INDC(NDS)-0833, 2021, and for Bi arXiv:2503.19488). A site's number counts its element's sites in the structure's order. The gradients are calculated with harder PAW data than usual, which can change the gradients at elements other than Bi by about a tenth.", "Spin–orbit coupling is left out, which can move the gradients at and beside Bi. In our tests it moved some heavy elements' by next to nothing, and Bi's in Bi₂Se₃ by over half."], "caution": "Some of these results are doubtful; see the notes after them.", "values": {"sites": {"Bi1": {"Vzz_1e21_V_per_m2": -24.6, "asymmetry": 0.24, "Vzz_axis": "at 33° to its shortest bond (to Cl)", "isotope": "209Bi", "quadrupole_coupling_size_MHz": 251, "highest_NQR_line_MHz": 41.7}, "Bi2": {"Vzz_1e21_V_per_m2": -12.5, "asymmetry": 0.51, "Vzz_axis": "at 19° to its shortest bond (to Cl)", "isotope": "209Bi", "quadrupole_coupling_size_MHz": 127, "highest_NQR_line_MHz": 20.7}, "Bi3": {"Vzz_1e21_V_per_m2": 18.4, "asymmetry": 0.79, "Vzz_axis": "towards a neighbouring Cl", "isotope": "209Bi", "quadrupole_coupling_size_MHz": 187, "highest_NQR_line_MHz": 29.6}, "Bi4": {"Vzz_1e21_V_per_m2": 13.7, "asymmetry": 0.77, "Vzz_axis": "at 46° to its shortest bond (to Cl)", "isotope": "209Bi", "quadrupole_coupling_size_MHz": 140, "highest_NQR_line_MHz": 22.2}, "Se1": {"Vzz_1e21_V_per_m2": -56.6, "asymmetry": 0.28}, "Se2": {"Vzz_1e21_V_per_m2": -69.1, "asymmetry": 0.29}, "Se3": {"Vzz_1e21_V_per_m2": -25.3, "asymmetry": 0.83}, "Se4": {"Vzz_1e21_V_per_m2": -51.1, "asymmetry": 0.55}, "Se5": {"Vzz_1e21_V_per_m2": -53.0, "asymmetry": 0.32}, "Se6": {"Vzz_1e21_V_per_m2": -69.9, "asymmetry": 0.28}, "Se7": {"Vzz_1e21_V_per_m2": 20.5, "asymmetry": 1.0}, "Se8": {"Vzz_1e21_V_per_m2": -52.1, "asymmetry": 0.54}, "Cl1": {"Vzz_1e21_V_per_m2": -7.04, "asymmetry": 0.69, "isotope": "35Cl", "quadrupole_coupling_size_MHz": 13.9, "highest_NQR_line_MHz": 7.48}, "Cl2": {"Vzz_1e21_V_per_m2": 16.0, "asymmetry": 0.31, "isotope": "35Cl", "quadrupole_coupling_size_MHz": 31.6, "highest_NQR_line_MHz": 16.0}, "Cl3": {"Vzz_1e21_V_per_m2": 12.7, "asymmetry": 0.44, "isotope": "35Cl", "quadrupole_coupling_size_MHz": 25.0, "highest_NQR_line_MHz": 12.9}, "Cl4": {"Vzz_1e21_V_per_m2": 11.6, "asymmetry": 0.39, "isotope": "35Cl", "quadrupole_coupling_size_MHz": 23.0, "highest_NQR_line_MHz": 11.8}, "Cl5": {"Vzz_1e21_V_per_m2": 11.7, "asymmetry": 0.46, "isotope": "35Cl", "quadrupole_coupling_size_MHz": 23.1, "highest_NQR_line_MHz": 12.0}, "Cl6": {"Vzz_1e21_V_per_m2": 12.7, "asymmetry": 0.51, "isotope": "35Cl", "quadrupole_coupling_size_MHz": 25.2, "highest_NQR_line_MHz": 13.1}, "Cl7": {"Vzz_1e21_V_per_m2": 11.5, "asymmetry": 0.76, "isotope": "35Cl", "quadrupole_coupling_size_MHz": 22.6, "highest_NQR_line_MHz": 12.3}, "Cl8": {"Vzz_1e21_V_per_m2": 12.8, "asymmetry": 0.27, "isotope": "35Cl", "quadrupole_coupling_size_MHz": 25.4, "highest_NQR_line_MHz": 12.8}, "Cl9": {"Vzz_1e21_V_per_m2": 9.56, "asymmetry": 0.38, "isotope": "35Cl", "quadrupole_coupling_size_MHz": 18.9, "highest_NQR_line_MHz": 9.67}, "Cl10": {"Vzz_1e21_V_per_m2": 12.2, "asymmetry": 0.1, "isotope": "35Cl", "quadrupole_coupling_size_MHz": 24.2, "highest_NQR_line_MHz": 12.1}, "Cl11": {"Vzz_1e21_V_per_m2": 10.9, "asymmetry": 0.61, "isotope": "35Cl", "quadrupole_coupling_size_MHz": 21.5, "highest_NQR_line_MHz": 11.4}, "Cl12": {"Vzz_1e21_V_per_m2": -7.86, "asymmetry": 0.88, "isotope": "35Cl", "quadrupole_coupling_size_MHz": 15.5, "highest_NQR_line_MHz": 8.72}, "Cl13": {"Vzz_1e21_V_per_m2": -7.33, "asymmetry": 0.97, "isotope": "35Cl", "quadrupole_coupling_size_MHz": 14.5, "highest_NQR_line_MHz": 8.3}, "Cl14": {"Vzz_1e21_V_per_m2": 14.4, "asymmetry": 0.3, "isotope": "35Cl", "quadrupole_coupling_size_MHz": 28.4, "highest_NQR_line_MHz": 14.4}}}, "structure": {"cell": {"a": 10.363, "b": 11.641, "c": 13.467, "alpha": 75.8, "beta": 85.77, "gamma": 68.82}, "sites": [["Bi", "2i", -0.0066, 0.1664, 0.1937], ["Bi", "2i", 0.2156, 0.9657, 0.5042], ["Bi", "2i", 0.323, 0.9436, 0.0085], ["Bi", "2i", 0.3633, 0.1638, 0.6853], ["Se", "2i", 0.0603, 0.5098, 0.3057], ["Se", "2i", 0.1269, 0.6029, 0.4184], ["Se", "2i", 0.1405, 0.6147, 0.1574], ["Se", "2i", 0.2486, 0.4522, 0.0736], ["Se", "2i", 0.3591, 0.4702, 0.4187], ["Se", "2i", 0.4, 0.307, 0.2053], ["Se", "2i", 0.4036, 0.5869, 0.2618], ["Se", "2i", 0.4589, 0.5724, 0.8185], ["Cl", "2i", 0.0269, 0.9301, 0.3916], ["Cl", "2i", 0.0933, 0.5934, 0.8416], ["Cl", "2i", 0.1291, 0.2031, 0.0268], ["Cl", "2i", 0.1675, 0.1161, 0.7993], ["Cl", "2i", 0.1726, 0.8992, 0.1649], ["Cl", "2i", 0.1943, 0.7649, 0.6293], ["Cl", "2i", 0.1987, 0.1524, 0.3016], ["Cl", "2i", 0.207, 0.2333, 0.5258], ["Cl", "2i", 0.2419, 0.7807, 0.934], ["Cl", "2i", 0.2953, 0.4022, 0.6757], ["Cl", "2i", 0.3942, 0.7962, 0.4138], ["Cl", "2i", 0.4343, 0.9261, 0.6256], ["Cl", "2i", 0.4606, 0.0198, 0.1332], ["Cl", "2i", 0.473, 0.2647, 0.9234]], "relaxed_in": "r²SCAN+rVV10", "starting_structure": "a calculated one from the Materials Project"}, "ground_state": {"method": "r²SCAN+rVV10", "program": "dft", "energy_above_hull_meV_per_atom": 4, "magnetic_order": "none"}, "notes_on_the_results": {"notes": ["By Löwdin's projections, Bi1's p orbital along the axis of Vzz holds 0.66 electrons, and the two across it 0.60 each on average; Bi3's p orbital along the axis of Vzz holds 0.59 electrons, and the two across it 0.62 each on average; Bi4's p orbital along the axis of Vzz holds 0.59 electrons, and the two across it 0.63 each on average. These counts move charge from anions to cations, so they compare only between sites with like neighbours, and to about 0.03 electron. In our tests an imbalance of under 0.2 electron followed the gradient poorly.", "Where the asymmetry is near 1, Vzz's sign and axis say little.", "The remaining notes are on the crystal's structure and ground state.", "Spin–orbit coupling narrows the gap in r²SCAN+rVV10 little, if at all. In our tests on such compounds of Pb, Bi or Po, that gap was typically 20 to 30% narrower than HSE06's, which may itself be too wide."]}, "run_times": {"this_property": ["r²SCAN+rVV10 single point with electric field gradients (52 atoms, 36 k-points, 800 eV cutoff): 5.8 min on 16 vCPUs (Intel Xeon).", "r²SCAN+rVV10 single point (52 atoms, 36 k-points): 1.8 min on 16 vCPUs (AMD EPYC).", "Together these used 2.0 vCPU-hours."]}}